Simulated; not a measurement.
{"formula": "Ba2CuO2Se", "space_group": "P4/mmm", "property": "altermagnetism and spin splitting", "method": {"name": "r²SCAN", "program": "dft", "known_error": "Its classing of a given order agreed with a second analysis for all 137 antiferromagnets in our tests, so it is as sure as the calculated order and structure."}, "notes": ["These values belong to the calculated collinear order, which may well not be the real one, and another order would have others.", "In the calculated order, spins are opposed in all of the Cu–Cu pairs at 4.02 Å and in none at 5.69 Å. The real crystal's pattern can be another.", "The remaining notes are on the crystal's structure and ground state.", "r²SCAN binds monovalent Cu in oxides too weakly against divalent Cu and the metal, by about 0.1 eV for each Cu atom in our test against measurement. So it makes Cu₂O unstable against CuO and Cu, though the real one is stable.", "Without a U, r²SCAN can turn an insulating oxide or halide with moments into a metal."], "caution": "The crystal's structure or ground state is in some doubt; see the notes after the results.", "structure": {"cell": {"a": 4.022, "c": 7.464}, "sites": [["Ba", "2g", 0, 0, 0.2479], ["Cu", "1c", 0.5, 0.5, 0], ["O", "2f", 0, 0.5, 0], ["Se", "1d", 0.5, 0.5, 0.5]], "relaxed_in": "r²SCAN", "starting_structure": "a calculated one from the Materials Project"}, "values": {"is_altermagnet": false, "largest_spin_moment_within_a_sphere_μB": 0.47}, "ground_state": {"method": "r²SCAN", "program": "dft", "energy_above_hull_meV_per_atom": 18, "magnetic_order": "antiferromagnetic"}, "notes_on_the_results": {"notes": ["It isn't an altermagnet, since a translation takes one spin's atoms to the other's, which makes the two spins' bands the same at every k-point. None of the orders that were searched is one.", "The remaining notes are on the crystal's structure and ground state.", "Only some starts reach its moments, and DFT often gives such a metal moments that the real one lacks, so this one's may not be real."]}}